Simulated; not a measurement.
{"formula": "CsGaH3", "space_group": "P-1", "property": "band gap", "method": {"name": "HSE06, without phonons or spin–orbit coupling, but for the values that name the coupling", "program": "dft", "known_error": "In our tests on crystals other than halides to which it gave 4 to 6 eV, HSE06 missed 14 measured band gaps by 0.4 eV on average, nearly always too narrow, and 28 edges of absorption by as much, either way."}, "notes": ["HSE06's band edges were sought on its k-mesh, at points where the ground state's bands lie at or near their edges, and where its own levels pointed to a narrower gap. So a place that symmetry doesn't fix is usually taken from those bands, and is only rough.", "Coordinates of k are in the reciprocal axes of the conventional cell."], "values": {"band_gap_eV": 4.12, "gap_type": "indirect", "valence_top_at": "zone-boundary point k = (0, 0, 0.5)", "conduction_bottom_at": "near k = (0.16, 0.02, 0.31)", "least_direct_gap_eV": 4.22, "least_direct_gap_at": "near k = (0.15, 0.02, 0.35)", "band_gap_with_spin_orbit_eV": 4.12}, "structure": {"cell": {"a": 5.191, "b": 6.033, "c": 7.005, "alpha": 113.98, "beta": 82.21, "gamma": 90.59}, "sites": [["Cs", "2i", 0.2124, 0.1557, 0.298], ["Ga", "2i", 0.4106, 0.407, 0.8343], ["H", "2i", 0.2343, 0.5856, 0.7814], ["H", "2i", 0.2482, 0.1703, 0.8071], ["H", "2i", 0.3649, 0.6942, 0.3705]], "relaxed_in": "r²SCAN", "starting_structure": "a calculated one from the Alexandria database"}, "ground_state": {"method": "r²SCAN", "program": "dft", "energy_above_hull_meV_per_atom": 3, "band_gap_eV": 3.71, "magnetic_order": "none"}, "notes_on_the_results": {"notes": ["At their nearest, the two edges' k-points lie 0.28 Å⁻¹ apart.", "Spin–orbit coupling doesn't change the gap in r²SCAN on this structure, and so is taken not to change HSE06's."]}, "run_times": {"this_property": ["HSE06 single point with band energies (10 atoms, 30 k-points, bands at 8 k-points): 8 s on 16 vCPUs (AMD EPYC).", "r²SCAN+SOC single point with band energies (10 atoms, 48 k-points, with a search for the band edges over many further k-points): 8 s on 16 vCPUs (AMD EPYC).", "Together these used 4.3 vCPU-minutes.", "Of these, the runs added for a study of the band edges with spin–orbit coupling (methods run: r²SCAN+SOC) used 2.1 vCPU-minutes.", "A calculation may also rest on runs that weren't added for it."]}}